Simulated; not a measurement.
{"formula": "Tl2SnI4", "space_group": "Cmmm", "property": "refractive index and optical absorption", "method": {"name": "r²SCAN with spin–orbit coupling, by independent particles, with the shift that would give HSE06's gap without the coupling, and without excitons, local fields or phonons", "program": "dft", "known_error": "In our tests it missed 15 measured gaps of compounds of Tl, Pb or Bi by 0.4 eV on average, mostly too low, and eight refractive indices were 4% too high."}, "notes": ["Each transition is smeared by 0.1 eV, which limits how well an onset is placed.", "If this is a halide perovskite, its gap with the coupling is far too narrow: in our tests by 0.5 eV with germanium, and in static cubic cells by 1.1 to 2.1 with tin and 1.5 with lead.", "The remaining notes are on the crystal's structure and ground state.", "Without spin–orbit coupling, the gap in r²SCAN+rVV10 of a halide of Tl or Pb is typically about 10% too narrow.", "With spin–orbit coupling a gap in r²SCAN+rVV10 is usually too narrow, so it needn't be nearer the real one than the gap without."], "values": {"refractive_index_at_long_wavelengths": 2.41, "electronic_permittivity": 5.81, "refractive_index_at_589_nm": 2.69, "refractive_index_at_589_nm_by_polarisation": {"along a": 2.69, "along b": 2.66, "along c": 2.71}, "birefringence_at_long_wavelengths": 0.02, "birefringence_at_589_nm": 0.046, "abbe_number": null, "onset_of_direct_absorption_at_1_per_μm_eV": 2.46, "onset_above_band_gap_eV": 0.42, "onset_of_direct_absorption_at_10_per_μm_eV": 3.02, "direct_absorption_at_589_nm_per_μm": 0, "efficiency_of_an_ideal_solar_cell_0.5_μm_thick_by_direct_absorption_percent": 11.5}, "structure": {"cell": {"a": 10.121, "b": 13.722, "c": 4.631}, "sites": [["Tl", "4e", 0.25, 0.25, 0], ["Sn", "2c", 0.5, 0, 0.5], ["I", "4g", 0.2791, 0, 0], ["I", "4j", 0, 0.2661, 0.5]], "relaxed_in": "r²SCAN+rVV10", "starting_structure": "a calculated one from the Alexandria database"}, "ground_state": {"method": "r²SCAN+rVV10", "program": "dft", "energy_above_hull_meV_per_atom": 50, "magnetic_order": "none"}, "notes_on_the_results": {"notes": ["Every transition is moved up by 0.27 eV, which without the coupling would make the least direct gap 2.45 eV, as in HSE06. The coupling narrows r²SCAN's least direct gap by 0.22 eV, to 1.96 eV, which the shift makes 2.23 eV. It narrows r²SCAN's band gap by 0.38 eV, and the same change turns the 2.42 eV in HSE06 into 2.04 eV.", "The polarisations' onsets lie close together: their spread, from where one reaches 1 per μm to where all do, is 0.07 eV.", "Up to 9 eV, the mean ε₂, smoothed by 0.1 eV, has peaks of 11 at 4.5 eV and 3.4 at 8.2 eV.", "The mean index rises by 0.3024 from 656 to 486 nm, for an Abbe number of 5.6, which doesn't count, since the crystal absorbs at or near those wavelengths.", "Sunlight (AM1.5G) offers 13.6 mA/cm² above the band gap of 2.04 eV, of which a film 500 nm thick on a mirror, with no reflection at its front, absorbs 7.2 by direct transitions. With only the radiative loss of a perfect absorber with that gap, a film's efficiency would be 11.5%.", "Without the coupling, by the same functional and shift, absorption would reach 1 per μm at 3.00 eV, which is 0.58 eV above its band gap of 2.42 eV; the spread between polarisations would be 0.20 eV; the index at 589 nm would be 2.55; a film's efficiency would be 4.8%."]}, "run_times": {"this_property": ["r²SCAN single point, 2 runs (7 atoms): 6 s (32 k-points) and 13 s (120 k-points) on 4 vCPUs (AMD EPYC).", "r²SCAN single point with band energies, 2 runs (7 atoms, 32 k-points): 12 s (bands at 20 k-points) and 19 s (bands at 58 k-points) on 4 vCPUs.", "HSE06 single point with band energies (7 atoms, 45 k-points, bands at 5 k-points): 18 s on 16 vCPUs (AMD EPYC).", "r²SCAN+SOC single point with band energies (7 atoms, 32 k-points, with a search for the band edges over many further k-points): 10 s on 16 vCPUs (AMD EPYC).", "r²SCAN+SOC single point with independent-particle optics (7 atoms, 105 k-points, 2,835-point k-mesh for the optics, 214 bands): 7.2 min on 16 vCPUs (AMD EPYC).", "r²SCAN single point with independent-particle optics (7 atoms, 105 k-points, 2,835-point k-mesh for the optics, 107 bands): 65 s on 16 vCPUs (AMD EPYC).", "r²SCAN single point with independent-particle optics (7 atoms, 54 k-points, 107 bands, k·p interpolation between the k-points): 72 s on 4 vCPUs (Intel Xeon).", "Together these used 2.5 vCPU-hours."]}}